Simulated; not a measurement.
{"layers_of": "CoCp", "formula": "CoC5H5", "series": "Only the coverage changes.", "abbreviations": {"Cp": "cyclopentadienyl, C5H5"}, "face": "CoAl(110)", "about": "Part of a network of reactions for the thermal atomic layer deposition of CoAl on itself. The slab was cut from the crystal at rev-vdW-DF2's lattice (a = 2.839 Å), and is 6.2 Å thick, with its lowest 50% of atoms held and Al and Co outermost. It's the face that NiAl and RhAl have lowest in rev-vdW-DF2, and its surface energy is 5% above that of CoAl's own lowest, (210), at the middle of the film's range of chemical potentials. In rev-vdW-DF2's tests of this slab with Cl, CO and an adatom, a finer k-mesh than the energies' moved an energy of adsorption by up to 0.02 eV (0.8%), a wider cell (where the site was the same) by 0.006 eV (0.3%), and more held layers by 0.04 eV (1.9%), where the percentages are of those energies' mean size. The clean slab has no moment in rev-vdW-DF2, but r²SCAN+rVV10 has a magnetic state that is 41 meV an atom lower, which isn't used.", "method": "Plane-wave PAW DFT in our DFT code. rev-vdW-DF2 made the structures and vibrations, from starts that learned potentials proposed, and r²SCAN+rVV10, optB88-vdW and RPBE are single points on those structures. optB88-vdW is close kin to rev-vdW-DF2, so their agreement shows little. RPBE has no dispersion, so it binds large fragments too weakly, to the slab and to each other. A star marks what is adsorbed. Energies are electronic, with no zero-point energy unless they say so. PET-MAD ran with D3 dispersion. The slab is Al32Co32, with its lowest 32 atoms held, in a cell of 0.91 nm² by 25 Å, with a dipole correction. Its k-mesh is 2×2 shifted for structures and 3×3 shifted for energies, which are extrapolated from a Gaussian smearing of 0.2 eV. Each energy had a search for lower electronic states. rev-vdW-DF2's also tested for a magnet, and the other methods have spin only where it found one. Each layer is the lowest that was found with every copy whole and touching the slab, and with no atom of the slab over about 1.8 Å from its site. It has to repeat with the cell, so an order that doesn't fit is missed. Copies may not come within bonding distance, of about 1.25 single bonds, except by metal, Si or B atoms, or as bare P. Nothing here tests a layer against breaking up, or against a compound of the film. The cell holds only a few copies, and some counts can't pack evenly in it. So where the binding jumps, and by how much, depends on the cell as well as on the ligand. ", "known_errors": ["Against 9 binding energies of H, O and small molecules on Ru, Rh and Ir, derived from measurements, the mean absolute error was 0.33 eV (29% of the mean size) in rev-vdW-DF2, 0.49 (43%) in r²SCAN+rVV10, 0.33 (29%) in optB88-vdW and 0.29 (25%) in RPBE. In rev-vdW-DF2, all of them were too strong. RPBE's error is mostly that of NH₃ and two alkanes, which it binds too weakly or not at all. In rev-vdW-DF2, 7 differences between them of over 0.2 eV (0.61 on average) were 25% off, and 100% had the right sign. So rev-vdW-DF2 missed our pass mark (0.2 eV and 25%, with differences under 50% off and 85% right in sign). Trends between faces are barely tested. No measured case had a halogen, a precursor or a large ligand, or was on Mo or a compound.", "Against the 7 densest layers seen in vacuum on Ru and Rh, the mean absolute error was 0.10 of a layer (17% of the mean size) in rev-vdW-DF2, 0.14 (23%) in r²SCAN+rVV10, 0.10 (17%) in optB88-vdW and 0.08 (14%) in RPBE. Ours end where one more molecule binds by under 30 kT, partly at assumed temperatures, and Cl's and Br's were 56% and 31% too dense in rev-vdW-DF2, though slow sticking may limit the measured ones. Against 2 measured falls of binding with coverage on Ru, the mean absolute error was 0.18 eV (41% of the mean size) in rev-vdW-DF2, 0.15 (34%) in r²SCAN+rVV10, 0.18 (40%) in optB88-vdW and 0.07 (16%) in RPBE. So rev-vdW-DF2 met our pass mark (20% in the layers, and 0.2 eV and 50% in the falls). No measured case was of a large ligand, or on Mo or a compound.", "For 42 random fragments and faces, a search twice as long from another seed differed by 0.010 eV a copy on average over 216 counts (4% of their mean change with coverage), and 0.24 at worst, where no atom of the slab had moved by over 0.8 Å. Where one had, it was 0.037 eV a copy on average over 69 counts (11% of their mean change with coverage), and 0.23 at worst.", "In 54 random cases with no spin in the narrower cells, VASP's r²SCAN+rVV10 gave the changes in a copy's mean energy with coverage within 0.011 eV of this program's on average (2.4% of their mean size), and 0.05 eV at worst."], "search": "At each count the learned potential PET-MAD began 64 to 96 relaxations, of ordered and random arrangements and of changes to the lowest. Another learned potential also ranked the lowest, with short anneals. DFT relaxed up to 4 of each count, and a lower one may exist.", "reaction": "Co(solid) + 5 CH4(g) → Co(Cp)* + 7.5 H2(g)", "how_to_read": "A further copy's energy is the mean for those added since the row before. Structures have z from the clean slab's highest atom, and leave out H. Distances between copies leave out H.", "clean_face_in_rev-vdW-DF2": {"sides_Å": [[9.83, 0.0], [-3.28, 9.27]], "repeats_of_its_smallest_cell": 8, "work_function_eV": 5.0, "highest_atoms_Å": "Al 4.92 6.95 -2.12; Al 0.00 6.95 -2.12; Al 3.28 4.64 -2.12; Al 6.56 2.32 -2.12; Al -1.64 4.64 -2.12; Al 1.64 2.32 -2.12; Al 1.64 9.27 -2.12; Al -3.28 9.27 -2.12; Co 5.74 4.64 -2.14; Co 0.82 4.64 -2.14; Co 4.10 2.32 -2.14; Co 4.10 9.27 -2.14; Co -0.82 2.32 -2.14; Co -0.82 9.27 -2.14; Co 2.46 6.95 -2.14; Co -2.46 6.95 -2.14; Al 6.56 5.80 0.00; Al 1.64 5.79 0.00; Al 4.92 3.48 0.00; Al 8.19 1.16 0.00; Al 0.00 3.48 0.00; Al 3.28 1.16 0.00; Al 3.28 8.11 0.00; Al -1.64 8.11 0.00; Co 4.10 5.80 -0.20; Co -0.82 5.80 -0.20; Co 2.46 3.48 -0.20; Co 5.74 1.16 -0.20; Co 7.37 3.48 -0.20; Co 0.82 1.16 -0.20; Co 0.82 8.11 -0.20; Co 5.73 8.11 -0.20"}, "layers": [{"copies": 1, "per_nm²": 1.1, "each_further_copy_eV": {"rev-vdW-DF2": 4.89, "optB88-vdW": 4.85, "RPBE": 5.98, "range": "1.13 eV, 22% of their mean size (0.04 eV without RPBE)", "signs": "agree"}, "in_rev-vdW-DF2": {"copies_by_their_bonds": {"Co to 2 Al and 2 Co": 1}, "bonds_to_the_slab_Å": {"Co–Al": "2.55 to 2.56", "Co–Co": "2.27 to 2.28"}, "mean_bader_charge_e": -0.41, "work_function_eV": 4.41, "moment_of_the_cell_μB": 3.22, "largest_move_of_a_slab_atom_Å": 0.08, "structure_Å": "Co 6.55 2.31 1.60; C 5.71 3.20 3.32; C 5.47 1.80 3.34; C 6.73 1.13 3.35; C 7.75 2.12 3.33; C 7.13 3.40 3.31"}}, {"copies": 2, "per_nm²": 2.2, "each_further_copy_eV": {"rev-vdW-DF2": 4.94, "optB88-vdW": 4.86, "RPBE": 6.34, "range": "1.48 eV, 28% of their mean size (0.08 eV without RPBE)", "signs": "agree"}, "mean_of_all_copies_eV": {"rev-vdW-DF2": 4.91, "optB88-vdW": 4.86, "RPBE": 6.16}, "in_rev-vdW-DF2": {"copies_by_their_bonds": {"Co to 2 Al and 2 Co": 2}, "bonds_to_the_slab_Å": {"Co–Al": "2.52 to 2.58", "Co–Co": "2.27 to 2.28"}, "to_the_nearest_other_copy_Å": "3.56", "mean_bader_charge_e": -0.5, "work_function_eV": 4.3, "moment_of_the_cell_μB": 6.15, "largest_move_of_a_slab_atom_Å": 0.08, "structure_Å": "Co -0.05 6.99 1.59; C -1.21 7.66 3.23; C 0.12 8.16 3.36; C 1.00 7.04 3.44; C 0.22 5.85 3.36; C -1.15 6.24 3.23; Co 6.61 2.29 1.59; C 7.65 2.83 3.36; C 6.30 3.29 3.44; C 5.44 2.15 3.36; C 6.26 0.99 3.23; C 7.63 1.41 3.23"}}, {"copies": 3, "per_nm²": 3.3, "each_further_copy_eV": {"rev-vdW-DF2": 5.71, "optB88-vdW": 5.59, "RPBE": 7.39, "range": "1.80 eV, 29% of their mean size (0.12 eV without RPBE)", "signs": "agree"}, "mean_of_all_copies_eV": {"rev-vdW-DF2": 5.18, "optB88-vdW": 5.1, "RPBE": 6.57}, "in_rev-vdW-DF2": {"copies_by_their_bonds": {"Co to 2 Al and 2 Co": 3}, "bonds_to_the_slab_Å": {"Co–Al": "2.41 to 2.84", "Co–Co": "2.27 to 2.35"}, "to_the_nearest_other_copy_Å": "3.17 to 3.28", "mean_bader_charge_e": -0.47, "work_function_eV": 4.24, "moment_of_the_cell_μB": 8.83, "largest_move_of_a_slab_atom_Å": 0.18, "structure_Å": "Co 5.30 6.75 1.68; C 5.01 5.91 3.68; C 6.15 5.31 3.07; C 7.10 6.35 2.82; C 6.54 7.58 3.25; C 5.26 7.30 3.80; Co 1.30 2.58 1.69; C 0.06 3.92 2.82; C -0.25 2.59 3.22; C 0.93 2.03 3.79; C 1.97 3.01 3.73; C 1.43 4.18 3.12; Co 1.61 9.20 1.64; C 0.81 8.15 3.27; C 2.23 8.10 3.30; C 2.73 9.45 3.37; C 1.60 10.33 3.39; C 0.42 9.52 3.32"}}, {"copies": 4, "per_nm²": 4.4, "each_further_copy_eV": {"rev-vdW-DF2": 6.31, "optB88-vdW": 6.27, "RPBE": 8.83, "range": "2.56 eV, 36% of their mean size (0.04 eV without RPBE)", "signs": "agree"}, "mean_of_all_copies_eV": {"rev-vdW-DF2": 5.46, "optB88-vdW": 5.39, "RPBE": 7.13}, "in_rev-vdW-DF2": {"copies_by_their_bonds": {"Co to 2 Al and 2 Co": 4}, "bonds_to_the_slab_Å": {"Co–Al": "2.52 to 2.68", "Co–Co": "2.29 to 2.32"}, "to_the_nearest_other_copy_Å": "2.96", "mean_bader_charge_e": -0.43, "work_function_eV": 4.11, "moment_of_the_cell_μB": 13.34, "largest_move_of_a_slab_atom_Å": 0.05, "structure_Å": "Co 6.41 2.36 1.64; C 5.21 3.58 2.80; C 4.82 2.23 3.05; C 5.87 1.57 3.72; C 6.95 2.49 3.85; C 6.55 3.72 3.28; Co 1.55 2.44 1.64; C 0.31 1.86 3.28; C 0.00 3.17 2.80; C 1.15 3.99 3.05; C 2.11 3.21 3.72; C 1.61 1.89 3.86; Co 8.11 -2.19 1.64; C 7.70 -0.65 3.04; C 8.67 -1.43 3.72; C 8.17 -2.74 3.86; C 6.87 -2.78 3.28; C 6.56 -1.47 2.80; Co 3.13 -2.27 1.64; C 1.93 -1.06 2.80; C 1.54 -2.41 3.04; C 2.60 -3.06 3.72; C 3.67 -2.15 3.86; C 3.27 -0.91 3.28"}}], "denser_layers": "With 5 copies PET-MAD's relaxations left no such layer: two copies came within bonding distance (17 starts); a copy broke up (8 starts); a copy rose out of contact with the slab (7 starts). DFT didn't try that count. So the last row is where the search ended, and a real layer may saturate before or after it.", "whether_the_methods_agree_on_further_copies": {"margin_eV": 0.05, "on_each_member's_sign": {"agree": 4, "disagree": 0}, "on_each_pair's_order": {"agree": 5, "disagree": 0, "too_close_to_tell": 1}}, "doubts": ["Some of these results are doubtful; see the notes after them."], "notes_on_the_results": {"doubts": ["The layer of 1 has a moment, but r²SCAN+rVV10 would make the whole slab a magnet. So that method ran without spin, and its energy includes rev-vdW-DF2's change with spin, of -0.06 eV.", "The layer of 1 has a moment in RPBE that differs from rev-vdW-DF2's by over 2 μB, so that energy may include the slab's own magnetism.", "The layer of 2 has a moment, but r²SCAN+rVV10 would make the whole slab a magnet. So that method ran without spin, and its energy includes rev-vdW-DF2's change with spin, of -0.21 eV.", "The layer of 2 has a moment in RPBE that differs from rev-vdW-DF2's by over 2 μB, so that energy may include the slab's own magnetism.", "The layer of 2 had the program's warning on its electronic state: unconfirmed state.", "The layer of 3 has a moment, but r²SCAN+rVV10 would make the whole slab a magnet. So that method ran without spin, and its energy includes rev-vdW-DF2's change with spin, of -0.39 eV.", "The layer of 3 has a moment in RPBE that differs from rev-vdW-DF2's by over 2 μB, so that energy may include the slab's own magnetism.", "The layer of 4 has a moment, but r²SCAN+rVV10 would make the whole slab a magnet. So that method ran without spin, and its energy includes rev-vdW-DF2's change with spin, of -0.74 eV.", "The layer of 4 has a moment in RPBE that differs from rev-vdW-DF2's by over 2 μB, so that energy may include the slab's own magnetism.", "The solid metal has r²SCAN+rVV10's own change with spin, which is larger than rev-vdW-DF2's. So no energy against it is given in that method where the surface takes rev-vdW-DF2's."]}, "run_times": ["a search for a fragment's layers with the learned potential PET-MAD (130 atoms): 1,854 s on 16 vCPUs (AMD EPYC).", "anneals by molecular dynamics, and relaxations with a learned potential, and not DFT, 4 runs (75 to 108 atoms): 96 to 137 s each on one shared H100.", "relaxations with a learned potential, and not DFT, 4 runs (75 to 108 atoms): 2 s each on one shared H100.", "rev-vdW-DF2 relaxation of a slab in our DFT code, 17 runs (64 to 108 atoms): 17 to 568 s each on 16 vCPUs (AMD EPYC, Intel Xeon).", "rev-vdW-DF2 single point on a slab in our DFT code, with a search for lower electronic states, 9 runs (64 to 108 atoms): 11 to 1,633 s each on 16 vCPUs (AMD EPYC, Intel Xeon).", "r²SCAN+rVV10 single point on a slab in our DFT code, with a search for lower electronic states, 5 runs (64 to 108 atoms): 66 to 135 s each on 16 vCPUs (AMD EPYC, Intel Xeon).", "optB88-vdW single point on a slab in our DFT code, with a search for lower electronic states, 4 runs (64 to 97 atoms): 23 to 1,430 s each on 16 vCPUs (AMD EPYC, Intel Xeon).", "RPBE single point on a slab in our DFT code, with a search for lower electronic states, 4 runs (64 to 97 atoms): 18 to 796 s each on 16 vCPUs (AMD EPYC, Intel Xeon).", "rev-vdW-DF2 single point on a slab in our DFT code, with a search for lower electronic states (108 atoms): 134 s on 32 vCPUs (AMD EPYC).", "optB88-vdW single point on a slab in our DFT code, with a search for lower electronic states (108 atoms): 242 s on 32 vCPUs (Intel Xeon).", "RPBE single point on a slab in our DFT code, with a search for lower electronic states (108 atoms): 112 s on 32 vCPUs (AMD EPYC)."]}